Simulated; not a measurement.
{"formula": "BaPtAs", "space_group": "P2_13", "property": "Seebeck coefficient against doping and temperature", "of": {"carriers": "electrons"}, "method": {"name": "Boltzmann equation at a constant relaxation time, on r²SCAN's bands with spin–orbit coupling and without rVV10", "program": "The DFT code and BoltzTraP2 26.3.1", "known_error": "In our tests on six undoped semimetals at 300 K, it had the wrong sign in four, and missed the measured coefficients by 9 to 177 μV/K. In later tests with the DFT code on ScAs and WSi₂, whose bands overlap by over 1 eV, it had the right signs, and missed their small coefficients by up to 7 μV/K. Our only test on a doped crystal whose bands overlap by over 0.1 eV in r²SCAN was Cu₃SbSe₄, which is really a semiconductor, and there it missed measured coefficients by up to 340 μV/K."}, "notes": ["BoltzTraP2 interpolated the bands from 569 k-points that symmetry leaves distinct, and misses further points near the edges by about 4 meV.", "Each mass is that of one parabolic band with as many electrons and the same conductivity or Seebeck coefficient. Those are of the electrons alone, and count the undoped crystal's own among them.", "While one sign of carrier conducts, the coefficient depends on how the relaxation time changes with energy, and not on its length. The second set of values has scattering in proportion to the density of states, which in doped crystals missed measurements by more, nearly always falling short, and sometimes had the wrong sign. Among undoped semimetals it had the measured sign in CoSi, NbP, NbAs, TaAs and ScAs, but on r²SCAN's bands not in Fe₂VAl.", "Doping only moves the Fermi level in the static crystal's bands, which is crude at 10²¹ per cm³. Phonon drag and polarons are left out, and whether the crystal can be so doped or so heated isn't calculated."], "caution": "Some of these results are doubtful; see the notes after them.", "values": {"net_doping_per_cm3": [1e+18, 1e+19, 1e+20, 1e+21], "seebeck_coefficient_microvolt_per_K": {"300 K": [22, 21, 18, -28], "600 K": [9, 9, 5, -33], "900 K": [-8, -8, -10, -33]}, "seebeck_coefficient_with_scattering_by_density_of_states_microvolt_per_K": {"300 K": [-21, -21, -20, -7], "600 K": [-25, -25, -25, -13], "900 K": [-25, -25, -25, -17]}, "conductivity_over_relaxation_time_1e18_per_ohm_m_s": {"300 K": [39, 39, 38, 42], "600 K": [43, 43, 42, 46], "900 K": [48, 48, 48, 51]}, "undoped_seebeck_coefficient_microvolt_per_K": {"300 K": 22, "600 K": 9, "900 K": -8}, "undoped_seebeck_coefficient_with_scattering_by_density_of_states_microvolt_per_K": {"300 K": -21, "600 K": -25, "900 K": -25}, "undoped_conductivity_over_relaxation_time_1e18_per_ohm_m_s": {"300 K": 39, "600 K": 43, "900 K": 48}, "undoped_carriers_of_each_sign_per_cm3": {"300 K": 3.8e+20, "600 K": 5.4e+20, "900 K": 7.8e+20}, "fermi_level_above_the_conduction_band_bottom_eV": {"300 K": [0.34, 0.34, 0.35, 0.45], "600 K": [0.35, 0.35, 0.36, 0.45], "900 K": [0.36, 0.36, 0.37, 0.44]}, "conductivity_mass_in_electron_masses": {"300 K": [0.54, 0.54, 0.56, 0.73], "600 K": [0.64, 0.64, 0.66, 0.8], "900 K": [0.78, 0.78, 0.79, 0.91]}, "seebeck_mass_in_electron_masses": {"300 K": [0.86, 0.86, 0.89, 1.4], "600 K": [1.1, 1.1, 1.1, 1.4], "900 K": [1.2, 1.2, 1.2, 1.3]}, "highest_power_factor_over_relaxation_time_1e10_W_per_m_K2_s": {"300 K": 3.3, "600 K": 5.2, "900 K": 5.5}, "doping_at_that_power_factor_per_cm3": {"300 K": 1e+21, "600 K": 1e+21, "900 K": 1e+21}, "seebeck_coefficient_at_that_power_factor_microvolt_per_K": {"300 K": -28, "600 K": -33, "900 K": -33}, "overlap_of_these_bands_eV": 0.47}, "structure": {"cell": {"a": 6.728}, "sites": [["Ba", "4a", 0.1132, 0.1132, 0.1132], ["Pt", "4a", 0.4034, 0.4034, 0.4034], ["As", "4a", 0.8287, 0.8287, 0.8287]], "relaxed_in": "r²SCAN+rVV10", "starting_structure": "a calculated one from the Materials Project"}, "ground_state": {"method": "r²SCAN+rVV10", "program": "dft", "energy_above_hull_meV_per_atom": 0, "magnetic_order": "none"}, "notes_on_the_results": {"notes": ["The undoped crystal's own electrons and holes change the coefficient by 10 μV/K or more up to 10²¹ per cm³ at 300 K, up to 10²¹ at 600 K and up to 10²¹ at 900 K, and the second set's often at heavier doping and lower temperature too. Those values, of which some even have their sign reversed, hang on the overlap, and on giving electrons and holes the same relaxation time. r²SCAN can close a real gap. HSE06 gives these bands no gap.", "The bands have an overlap of 0.47 eV, against an overlap of 0.59 eV without spin–orbit coupling. A narrow gap or an overlap can change much with the method, and these results with it.", "Within 0.3 eV of their bottom, the conduction bands have minima at R (one valley, shared by 2 bands) and at Γ (one valley, 0.22 eV higher). Valleys with a barrier of under 15 meV between them count as one.", "If the real crystal has a gap, even HSE06 may leave it too narrow or closed, since the structure was relaxed without one, which can move the bonds that set it.", "The undoped values hang on the overlap, and the coefficient above all on the assumption that electrons and holes have the same relaxation time. At 300 and 600 K the two sets disagree even in its sign, so the bands alone don't settle it.", "The highest power factor is sought among the dopings of 10¹⁷ to 10²¹ per cm³ that give the coefficient the carriers' own sign, and leave the Fermi level within 0.5 eV of the overlap. At 300, 600 and 900 K it is still rising at one of those limits. At 300, 600 and 900 K its coefficient is under 100 μV/K in size, so the carriers' own conduction of heat would leave a poor thermoelectric.", "The remaining notes are on the crystal's structure and ground state.", "Only estimates put some other structures of this formula higher, so one may still be lower. They rest partly on a stored DFT result in the DFT code's r²SCAN, shifted by a fit to the scale of the DFT code's r²SCAN+rVV10, and partly on a structure that a learned potential relaxed, and DFT didn't."]}, "run_times": {"this_property": ["r²SCAN single point, 2 runs (12 atoms): 16 s (32 k-points) and 66 s (432 k-points) on 4 vCPUs (AMD EPYC).", "r²SCAN single point with band energies, 2 runs (12 atoms, 128 k-points): 20 s (bands at 58 k-points) and 26 s (bands at 163 k-points) on 16 vCPUs (AMD EPYC).", "r²SCAN single point with band energies, 2 runs (12 atoms, 128 k-points): 39 s (bands at 10 k-points) and 41 s (bands at 12 k-points) on 4 vCPUs (AMD EPYC).", "r²SCAN+SOC single point with band energies, 6 runs (12 atoms, 250 k-points): from 33 s (bands at 15 k-points) to 2.3 min (bands at 125 k-points) on 16 vCPUs (AMD EPYC), summing to 11 min.", "BoltzTraP2, band interpolation and Boltzmann transport (12 atoms, 24 bands, 569 irreducible k-points): 10 s on 4 vCPUs (AMD EPYC).", "BoltzTraP2, band interpolation and search for valleys (12 atoms, 24 bands, 569 irreducible k-points): 8 s on 4 vCPUs (AMD EPYC).", "Together these used 3.2 vCPU-hours."]}}